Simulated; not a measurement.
{"formula": "Pd3BiAs", "space_group": "Immm", "property": "band gap", "method": {"name": "HSE06, without phonons or spin–orbit coupling, but for the values that name the coupling", "program": "dft", "known_error": "In our tests HSE06 closed several narrow gaps, of up to 0.3 eV, and an optical one of 0.75 eV. A zero can also be false where the real crystal has a lower symmetry."}, "structure": {"cell": {"a": 3.674, "b": 7.326, "c": 13.906}, "sites": [["Pd", "4i", 0, 0, 0.1329], ["Pd", "8l", 0, 0.1996, 0.3325], ["Bi", "4g", 0, 0.2803, 0], ["As", "4j", 0.5, 0, 0.2612]], "relaxed_in": "r²SCAN", "starting_structure": "a calculated one from the Alexandria database"}, "values": {"band_gap_eV": 0.0, "band_gap_with_spin_orbit_eV": 0.0}, "ground_state": {"method": "r²SCAN", "program": "dft", "energy_above_hull_meV_per_atom": 50, "band_gap_eV": 0.0, "band_gap_with_spin_orbit_eV": 0.0, "magnetic_order": "none"}, "notes_on_the_results": {"notes": ["When HSE06 is made self-consistent with spin–orbit coupling, there is still no gap."]}, "run_times": {"this_property": ["HSE06 single point with band energies (10 atoms, 80 k-points, bands at 7 k-points): 35 s on 16 vCPUs (AMD EPYC).", "r²SCAN+SOC single point with band energies (10 atoms, 135 k-points, with a search for the band edges over many further k-points): 30 s on 16 vCPUs (AMD EPYC).", "HSE06+SOC single point with band energies (10 atoms, 80 k-points, bands at 2 k-points): 3.4 min on 32 vCPUs (AMD EPYC).", "Together these used 2.1 vCPU-hours."]}}